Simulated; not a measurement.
{"material": "amorphous SiO₂/largely crystalline HfO₂ with an oxide layer of 75% Sn and 25% Tc", "family": "dipole layers between amorphous silica and largely crystalline hafnia", "design": {"dopant": "Tc", "codopant": "Sn", "share": 75}, "added_cations_1e14_per_cm2": {"Sn": 5.44, "Tc": 1.81}, "method": "Learned potentials made this structure. NEP89 quenched the two films, and PET-MAD relaxed them, and then, with every mass set to 25 u, melted the middle of the stack at 5000 K, held it at 3200 K for 4.5 ps, cooled it to 1400 K in 9 ps and then to 100 K, and relaxed it. r²SCAN at 500 eV (PAW, Γ point, dipole correction) then relaxed it for up to 12 steps, towards 0.12 eV/Å. Atoms tagged 0 stayed where the potentials put them, and those tagged 2 moved as one body. The undoped stacks' and crystalline oxides' values were calculated beforehand in the DFT code, with the same PAW files. A threshold shift is the vacuum step of a blank, which is the same stack with a layer of HfO₂, less this stack's. In trials with Tc alone, no chain of bonds joined the silica to the hafnia in 8 of 11 cells. The shift of such a cell is that of two separate faces with the oxide between them, and not of a bonded gate stack.", "check_against_measurements": "This method missed its check: for six elements, differences between mean shifts were 0.32 V off, where 0.25 was allowed and predicting no change gives 0.44. That supports a large change's direction, and not its size. The other quantities are unchecked. No measured shift was compared for Sn. No measured shift was compared for Tc.", "limits": "There is no silicon channel, gate metal or fixed charge, and the layer was put at the interface by hand. The potentials have no explicit long-range electrostatics. PET-MAD's energies favour large dipoles more than r²SCAN's do, so it probably exaggerates differences between layers. The slab's free faces can set its gap. The melt's height is fixed by an assumed volume for each oxide, which the added thickness mostly repeats.", "note": "This is one small glass. Its step scatters from glass to glass by 0.6 to 1.2 V, depending on the layer, so only the mean of many is a prediction. A state's shares are as the DFT code divides it among the atoms, and another division would give other shares.", "zero_of_the_shifts": "The blank only adds HfO₂ to HfO₂, which should shift nothing, yet its vacuum step lies 0.26 ± 0.05 V from that of the stack with no layer, for an unknown cause. So the zero of these shifts is unsure by about that much, and those from the blank were mostly more negative than the measured ones.", "threshold_shift_of_all_cells_V": {"mean": 0.016, "standard_error": 0.079, "cells": 110, "mean_from_the_stack_with_no_layer": 0.303}, "r2SCAN": {"vacuum_step_hafnia_less_silica_eV": -2.33, "slab_gap_eV": 0.287, "highest_filled_state_shares": {"O": 0.95, "Si": 0.03, "Hf": 0.0, "Sn": 0.01, "Tc": 0.0}, "lowest_empty_state_shares": {"O": 0.48, "Si": 0.01, "Hf": 0.02, "Sn": 0.01, "Tc": 0.49}, "threshold_shift_V": 1.314, "largest_force_left_eV_per_angstrom": 0.098, "dopants": {"Sn": {"effective_coordination_number": 5.19, "oxygen_bond_angstrom": 2.03, "share_of_its_oxygens_on_Si": 0.42, "share_of_its_oxygens_on_Hf": 0.46}, "Tc": {"effective_coordination_number": 4.36, "oxygen_bond_angstrom": 1.785, "share_of_its_oxygens_on_Si": 0.18, "share_of_its_oxygens_on_Hf": 0.45}}, "Si_O_Si_bridges": 41, "oxygens_on_one_Si": 14, "O_O_bonds": 0}, "structure_from_the_learned_potentials": {"cell_angstrom": [10.5, 10.5, 30.0], "elements": "O Si O O O Si Si Si Si O O Si O O O O Si O O O O O O Si O Si O O O O O Si O O O O Si O O Si O O Si O Si Si O O O Si Si Si Si O Si Si O Si O O O Si Si O O O O O O O O O O Hf O O O Hf Hf Hf O O O Hf O O O O Hf Hf Hf Hf O Hf Hf O O O O O Hf Hf O O O Hf Hf Hf O O O O O O O Hf O O O O O O O Hf O O Hf Hf Hf O O Hf O O O O Hf O O O O O O Hf Sn O O Sn O O O Sn O O O O Sn O Sn O Tc O O O Sn O O O Tc O O", "tags": "100111011111110000011000110101110111101010111000010100011101000001110001222211122121211111112122112221212221222211121112211212122111221122112212111111111111111111111111111", "positions_angstrom": [[5.423, 9.668, 12.13], [4.524, 10.298, 5.812], [1.972, 4.996, 6.357], [3.334, 0.008, 9.788], [9.55, 2.708, 10.545], [2.23, 2.413, 13.095], [3.104, 3.962, 6.928], [0.64, 7.745, 14.433], [4.953, 8.437, 11.165], [0.898, 8.083, 10.486], [0.176, 7.312, 17.473], [1.842, 7.726, 11.75], [3.064, 1.408, 12.113], [7.221, 2.428, 9.731], [4.598, 0.019, 7.449], [3.506, 0.895, 5.148], [0.924, 6.164, 6.823], [7.426, 4.479, 6.205], [9.435, 8.549, 8.521], [1.474, 4.038, 10.238], [7.906, 1.158, 12.013], [1.912, 10.171, 6.753], [0.801, 6.593, 8.392], [9.848, 1.529, 6.156], [1.223, 8.439, 13.103], [8.398, 6.53, 14.752], [3.828, 8.836, 5.587], [7.509, 6.195, 13.495], [4.62, 3.964, 6.261], [0.779, 2.714, 12.44], [3.812, 4.99, 11.115], [10.32, 7.444, 9.422], [3.237, 8.404, 8.106], [2.047, 1.616, 14.453], [4.033, 6.154, 13.779], [1.873, 6.166, 12.216], [2.885, 1.338, 10.503], [7.57, 10.186, 7.405], [7.929, 5.56, 16.02], [2.565, 8.672, 6.632], [1.297, 1.467, 10.176], [9.697, 3.078, 6.562], [2.747, 1.546, 15.89], [5.173, 5.509, 16.637], [3.216, 5.318, 12.635], [2.15, 1.126, 6.031], [9.974, 0.565, 7.469], [9.91, 5.659, 6.439], [6.497, 2.114, 6.792], [3.103, 4.12, 9.931], [7.138, 0.727, 6.221], [8.35, 1.618, 10.529], [8.919, 4.444, 6.91], [8.658, 4.427, 8.529], [4.135, 9.626, 8.734], [7.337, 4.04, 9.436], [5.273, 8.919, 9.617], [0.61, 2.79, 10.829], [6.092, 4.233, 8.407], [3.364, 8.191, 11.431], [2.488, 2.455, 6.927], [8.942, 10.105, 8.287], [6.124, 3.7, 6.863], [1.508, 7.546, 6.149], [8.492, 1.073, 5.376], [7.264, 4.811, 10.82], [8.712, 0.238, 9.754], [9.272, 6.561, 10.245], [3.309, 4.565, 8.393], [6.03, 0.002, 5.276], [0.724, 1.404, 5.299], [3.699, 2.605, 9.93], [3.704, 2.676, 23.034], [5.455, 3.792, 23.315], [0.208, 5.202, 22.833], [5.448, 5.163, 24.784], [7.076, 10.205, 14.508], [7.175, 8.982, 19.982], [7.272, 4.72, 20.464], [7.207, 1.209, 24.425], [7.205, 10.453, 22.843], [7.363, 5.419, 18.459], [1.954, 10.413, 24.797], [3.748, 10.038, 20.6], [7.202, 7.926, 23.026], [3.32, 8.071, 20.057], [0.19, 1.58, 19.932], [5.095, 2.756, 18.785], [4.849, 6.89, 20.26], [1.685, 8.222, 18.815], [0.385, 5.02, 20.539], [4.519, 9.556, 17.336], [3.693, 5.203, 22.833], [6.71, 1.513, 18.581], [8.958, 3.791, 23.318], [8.951, 5.166, 24.785], [7.841, 3.106, 19.231], [5.628, 3.781, 21.226], [8.96, 10.414, 24.795], [5.455, 10.414, 24.798], [5.452, 9.044, 23.325], [1.81, 1.491, 18.858], [3.702, 10.452, 22.841], [1.519, 1.498, 16.947], [0.207, 2.676, 23.036], [3.698, 6.454, 24.419], [1.955, 3.794, 23.322], [10.256, 10.287, 20.601], [0.206, 10.454, 22.837], [0.201, 7.928, 23.029], [5.458, 2.356, 24.844], [1.947, 7.606, 24.848], [6.802, 6.703, 20.625], [8.466, 1.936, 14.67], [3.703, 2.837, 16.098], [3.706, 1.207, 24.425], [9.064, 4.381, 21.189], [2.68, 5.396, 17.014], [3.646, 0.204, 16.042], [1.958, 2.356, 24.852], [5.453, 7.604, 24.847], [5.83, 2.159, 14.486], [4.259, 5.21, 19.448], [7.2, 6.457, 24.414], [3.236, 1.483, 20.491], [7.198, 5.202, 22.829], [3.773, 3.401, 20.497], [8.953, 9.044, 23.321], [0.207, 1.205, 24.425], [1.004, 6.757, 20.032], [2.843, 10.164, 18.67], [8.573, 4.077, 17.478], [7.209, 2.677, 23.031], [8.948, 7.606, 24.845], [5.443, 8.921, 21.216], [1.956, 3.976, 21.215], [1.951, 9.044, 23.322], [3.7, 7.927, 23.034], [1.654, 9.594, 20.983], [7.99, 0.261, 19.597], [1.952, 5.164, 24.795], [8.956, 2.357, 24.851], [5.588, 7.856, 18.651], [0.201, 6.458, 24.418], [6.678, 6.874, 17.156], [8.847, 8.933, 21.174], [8.459, 8.427, 12.096], [4.097, 4.064, 17.573], [1.697, 6.753, 15.198], [9.941, 6.639, 14.294], [10.294, 4.681, 18.599], [7.308, 9.88, 12.533], [0.122, 8.915, 15.434], [8.18, 7.92, 15.721], [8.063, 8.206, 18.2], [0.082, 9.481, 18.738], [3.728, 6.723, 15.698], [10.085, 4.137, 16.087], [7.729, 6.597, 11.523], [5.318, 8.05, 16.033], [9.441, 8.822, 16.969], [5.844, 7.145, 11.381], [9.073, 10.423, 16.864], [3.019, 8.059, 17.225], [0.755, 5.481, 16.789], [2.563, 3.335, 18.778], [5.377, 10.404, 19.194], [6.285, 0.379, 16.86], [7.029, 1.33, 15.273], [2.92, 3.862, 13.3], [7.441, 2.481, 16.858]]}, "structure_after_r2SCAN": {"cell_angstrom": [10.5, 10.5, 30.0], "elements": "O Si O O O Si Si Si Si O O Si O O O O Si O O O O O O Si O Si O O O O O Si O O O O Si O O Si O O Si O Si Si O O O Si Si Si Si O Si Si O Si O O O Si Si O O O O O O O O O O Hf O O O Hf Hf Hf O O O Hf O O O O Hf Hf Hf Hf O Hf Hf O O O O O Hf Hf O O O Hf Hf Hf O O O O O O O Hf O O O O O O O Hf O O Hf Hf Hf O O Hf O O O O Hf O O O O O O Hf Sn O O Sn O O O Sn O O O O Sn O Sn O Tc O O O Sn O O O Tc O O", "tags": "100111011111110000011000110101110111101010111000010100011101000001110001222211122121211111112122112221212221222211121112211212122111221122112212111111111111111111111111111", "positions_angstrom": [[5.449, 9.703, 12.081], [4.524, 10.298, 5.812], [1.972, 4.996, 6.357], [3.341, -0.04, 9.824], [9.603, 2.702, 10.624], [2.363, 2.391, 13.112], [3.104, 3.962, 6.928], [0.895, 7.6, 14.361], [5.016, 8.448, 11.119], [0.935, 8.06, 10.49], [0.613, 7.17, 17.46], [1.934, 7.703, 11.696], [3.195, 1.446, 12.084], [7.27, 2.432, 9.731], [4.598, 0.019, 7.449], [3.506, 0.895, 5.148], [0.924, 6.164, 6.823], [7.426, 4.479, 6.205], [9.435, 8.549, 8.521], [1.541, 3.999, 10.317], [7.932, 1.157, 12.015], [1.912, 10.171, 6.753], [0.801, 6.593, 8.392], [9.848, 1.529, 6.156], [1.368, 8.428, 13.083], [8.69, 6.341, 14.686], [3.828, 8.836, 5.587], [7.743, 6.152, 13.455], [4.62, 3.964, 6.261], [0.878, 2.654, 12.516], [3.899, 4.93, 11.084], [10.34, 7.452, 9.407], [3.237, 8.404, 8.106], [2.321, 1.538, 14.451], [4.249, 6.093, 13.686], [1.997, 6.159, 12.239], [2.935, 1.323, 10.491], [7.57, 10.186, 7.405], [8.25, 5.269, 15.859], [2.565, 8.672, 6.632], [1.336, 1.436, 10.239], [9.697, 3.078, 6.562], [3.147, 1.231, 15.781], [5.538, 5.275, 16.497], [3.343, 5.275, 12.594], [2.15, 1.126, 6.031], [9.974, 0.565, 7.469], [9.91, 5.659, 6.439], [6.497, 2.114, 6.792], [3.145, 4.078, 9.91], [7.138, 0.727, 6.221], [8.394, 1.63, 10.534], [8.919, 4.444, 6.91], [8.658, 4.427, 8.529], [4.135, 9.626, 8.734], [7.342, 4.039, 9.422], [5.314, 8.919, 9.577], [0.665, 2.755, 10.906], [6.092, 4.233, 8.407], [3.441, 8.159, 11.378], [2.488, 2.455, 6.927], [8.942, 10.105, 8.287], [6.124, 3.7, 6.863], [1.508, 7.546, 6.149], [8.492, 1.073, 5.376], [7.26, 4.808, 10.812], [8.729, 0.237, 9.767], [9.334, 6.525, 10.234], [3.309, 4.565, 8.393], [6.03, 0.002, 5.276], [0.724, 1.404, 5.299], [3.734, 2.565, 9.852], [4.207, 2.445, 22.911], [5.957, 3.561, 23.193], [0.71, 4.972, 22.711], [5.95, 4.932, 24.662], [7.333, 10.003, 14.401], [7.637, 8.819, 19.968], [7.76, 4.547, 20.369], [7.71, 0.978, 24.302], [7.707, 10.222, 22.72], [7.826, 5.267, 18.339], [2.456, 10.182, 24.674], [4.293, 9.89, 20.466], [7.704, 7.696, 22.903], [3.78, 7.923, 20.072], [0.626, 1.467, 19.785], [5.565, 2.583, 18.654], [5.298, 6.7, 20.117], [2.152, 8.066, 18.827], [0.872, 4.792, 20.433], [4.978, 9.378, 17.179], [4.195, 4.972, 22.711], [7.186, 1.342, 18.484], [9.46, 3.56, 23.196], [9.454, 4.935, 24.663], [8.291, 2.946, 19.121], [6.114, 3.606, 21.095], [9.462, 10.183, 24.672], [5.957, 10.183, 24.676], [5.954, 8.813, 23.203], [2.3, 1.278, 18.8], [4.204, 10.221, 22.719], [1.978, 1.171, 16.908], [0.709, 2.445, 22.913], [4.2, 6.223, 24.296], [2.457, 3.563, 23.199], [10.625, 10.223, 20.505], [0.709, 10.223, 22.715], [0.703, 7.697, 22.906], [5.961, 2.125, 24.722], [2.449, 7.376, 24.726], [7.237, 6.522, 20.513], [9.058, 1.524, 14.659], [4.244, 2.388, 16.068], [4.208, 0.976, 24.302], [9.556, 4.176, 21.069], [3.053, 5.025, 16.659], [3.965, -0.18, 15.808], [2.46, 2.125, 24.729], [5.955, 7.373, 24.724], [6.457, 2.111, 14.394], [4.675, 5.047, 19.28], [7.702, 6.226, 24.292], [3.752, 1.313, 20.38], [7.7, 4.971, 22.707], [4.268, 3.244, 20.354], [9.455, 8.813, 23.199], [0.709, 0.974, 24.303], [1.51, 6.547, 19.955], [3.407, 9.969, 18.521], [8.998, 3.889, 17.332], [7.711, 2.446, 22.908], [9.45, 7.375, 24.723], [5.924, 8.715, 21.118], [2.441, 3.758, 21.091], [2.453, 8.813, 23.199], [4.202, 7.696, 22.912], [2.025, 9.517, 20.61], [8.498, 0.098, 19.556], [2.454, 4.933, 24.673], [9.458, 2.126, 24.729], [6.064, 7.698, 18.527], [0.703, 6.227, 24.296], [7.016, 6.607, 17.036], [9.354, 8.711, 21.045], [8.545, 8.404, 12.013], [4.499, 3.797, 17.391], [1.991, 6.744, 15.193], [10.224, 6.488, 14.22], [10.743, 4.543, 18.483], [7.357, 9.84, 12.367], [0.278, 8.738, 15.429], [8.536, 7.642, 15.832], [8.582, 8.065, 18.197], [0.456, 9.318, 18.556], [4.066, 6.543, 15.615], [10.506, 3.986, 15.974], [7.8, 6.572, 11.481], [5.692, 7.821, 15.925], [9.864, 8.667, 17.038], [5.939, 7.192, 11.406], [9.37, 10.258, 16.897], [3.479, 7.744, 17.265], [1.141, 5.343, 16.715], [3.007, 3.137, 18.649], [5.902, 10.232, 19.143], [6.675, 0.19, 16.77], [7.523, 1.107, 15.17], [3.011, 3.862, 13.332], [7.919, 2.261, 16.764]]}, "run_times": ["melt and quench of 2 cells with the learned potential PET-MAD, 64 runs (171 atoms): 4,347 to 7,940 s each on 4 vCPUs (AMD EPYC).", "r²SCAN relaxation, 126 runs (171 atoms): 133 to 1,594 s each on 16 vCPUs (AMD EPYC, Intel Xeon).", "HSE06 single point, 4 runs (171 atoms): 742 to 1,314 s each on 16 vCPUs (AMD EPYC)."]}